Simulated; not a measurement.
{"formula": "MnGa2Se2S2", "space_group": "C2", "property": "effective masses", "method": {"name": "r²SCAN without spin–orbit coupling or phonons, as the bare bands' conductivity masses, averaged over each edge's carriers at 300 K", "program": "The DFT code and BoltzTraP2 26.3.1", "known_error": "We have no test on magnets, whose masses depend strongly on the functional."}, "notes": ["A carrier's mass is the harmonic mean over directions.", "The distance to the next band is the least at one k-point, among the states within 0.1 eV of the edge.", "The masses are averaged over magnetic domains.", "The moments are held in their order, which a real crystal may have lost at 300 K. Another order, even of nearly the same energy, can halve or double a heavy mass.", "The remaining notes are on the crystal's structure and ground state.", "r²SCAN can choose the wrong magnetic order, or give one to a crystal that really has none."], "caution": "The crystal's structure or ground state is in some doubt; see the notes after the results.", "structure": {"cell": {"a": 7.829, "b": 10.535, "c": 5.525, "beta": 133.8}, "sites": [["Mn", "2a", 0, 0, 0], ["Ga", "2a", 0, 0.5078, 0], ["Ga", "2b", 0, 0.2632, 0.5], ["Se", "4c", 0.232, 0.6437, 0.4867], ["S", "4c", 0.2311, 0.3793, 0.9875]], "relaxed_in": "r²SCAN", "starting_structure": "a calculated one from the Open Quantum Materials Database"}, "values": {"electron_mass_mₑ": 1.5, "electron_masses_by_direction_mₑ": {"at 13° from c": 0.96, "at 13° from the normal to the bc plane": 1.9, "along b": 2.2}, "electron_density_of_states_mass_mₑ": 1.8, "effective_density_of_conduction_states_at_300_K_per_cm3": 5.9e+19, "distance_to_the_next_conduction_band_of_its_spin_eV": 0.09, "hole_mass_mₑ": 2.3, "hole_masses_by_direction_mₑ": {"at 15° from c": 1.8, "along b": 2.1, "at 15° from the normal to the bc plane": 3.4}, "hole_density_of_states_mass_mₑ": 4.3, "effective_density_of_valence_states_at_300_K_per_cm3": 2.2e+20, "distance_to_the_next_valence_band_of_its_spin_eV": 0.07}, "ground_state": {"method": "r²SCAN", "program": "dft", "energy_above_hull_meV_per_atom": 4, "magnetic_order": "antiferromagnetic"}, "notes_on_the_results": {"notes": ["The magnetic cell is twice as large as the crystal's primitive cell. That folds the bands, so the next band can be the same one, brought from another wavevector.", "The remaining notes are on the crystal's structure and ground state.", "Without a U, the gap in r²SCAN of a compound with moments on an open d shell can be several times too narrow."]}, "run_times": {"this_property": ["r²SCAN single point with band energies, 5 runs (14 atoms, 128 k-points, spin-polarised): from 48 s (bands at 98 k-points) to 1.8 min (bands at 320 k-points) on 16 vCPUs (AMD EPYC), summing to 7.0 min.", "BoltzTraP2, band interpolation and Boltzmann transport (14 atoms, 14 bands, 632 irreducible k-points): 17 s on 4 vCPUs (AMD EPYC).", "Together these used 1.9 vCPU-hours."]}}